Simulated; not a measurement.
{"formula": "Cs2AgGaF6", "space_group": "Fm-3m", "property": "Bader charges", "method": {"name": "r²SCAN, with Bader's analysis of the density", "program": "our DFT code", "known_error": "In our tests on over 100 crystals, our DFT code's and VASP's mean charges of an element differed by 0.01 e in the median, and by about 0.3 e at most, in perchlorates, where our DFT code's match a calculation with all the electrons."}, "notes": ["A Bader charge is not an oxidation state: in a salt it's usually smaller, and in an alloy it also counts how the atoms share the space.", "Our own script averages the atoms' charges, and gives any maximum of the density on a bond between two like atoms of a non-metal or metalloid to those atoms.", "The remaining notes are on the crystal's structure and ground state.", "r²SCAN puts Cu's and Ag's filled d levels too high, so such a compound's gap is typically 1 to 2 eV too narrow, and can close."], "structure": {"cell": {"a": 8.794}, "sites": [["Cs", "8c", 0.25, 0.25, 0.25], ["Ag", "4a", 0, 0, 0], ["Ga", "4b", 0.5, 0.5, 0.5], ["F", "24e", 0.2828, 0, 0]], "relaxed_in": "r²SCAN", "starting_structure": "a calculated one from the Materials Project"}, "values": {"mean_charges_e": {"Cs": 0.92, "Ag": 0.81, "Ga": 2.18, "F": -0.8}, "mean_basin_volumes_Å3": {"Cs": 30.9, "Ag": 19.1, "Ga": 6.5, "F": 13.8}}, "ground_state": {"method": "r²SCAN", "program": "our DFT code", "energy_above_hull_meV_per_atom": 0, "magnetic_order": "none"}, "run_times": {"this_property": ["Our DFT code, r²SCAN single point with Bader charges (10 atoms, 6×6×6 k-mesh): 11 s on 4 vCPUs (Intel Xeon)."]}}